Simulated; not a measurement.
{"formula": "AuCl3", "space_group": "P2_1/c", "property": "refractive index and optical absorption", "method": {"name": "r²SCAN+rVV10 by independent particles, moved to HSE06's gap, without excitons, local fields, phonons or spin–orbit coupling", "program": "dft", "known_error": "In our tests on three crystals of molecules or rare-gas atoms the refractive index was 6 to 9% too high, partly because their relaxed cells are denser than the measured ones."}, "notes": ["If p, d or f levels of Au form a band edge, spin–orbit coupling mixes them, which can brighten a weak or forbidden transition, though not one that parity forbids.", "The onsets rest on HSE06's gap, which is too narrow in such crystals, and leave out excitons, which lower a real edge and so take back much of that error, or reverse it. In our two tests, that gap lay 0.3 and 0.4 eV above the measured edge of absorption.", "Coordinates of k are in the reciprocal axes of the conventional cell."], "caution": "The crystal's structure or ground state is in some doubt; see the notes after the results.", "structure": {"cell": {"a": 6.447, "b": 10.945, "c": 6.273, "beta": 112.12}, "sites": [["Au", "4e", 0.0301, 0.0881, 0.239], ["Cl", "4e", 0.2112, 0.661, 0.1058], ["Cl", "4e", 0.2645, 0.0042, 0.0661], ["Cl", "4e", 0.3222, 0.1709, 0.53]], "relaxed_in": "r²SCAN+rVV10", "starting_structure": "a measured one from the Crystallography Open Database"}, "values": {"refractive_index_at_long_wavelengths": 2.21, "electronic_permittivity": 4.88, "refractive_index_at_589_nm": 2.43, "refractive_index_at_589_nm_by_polarisation": {"along b": 2.11, "nearly perpendicular to the ab plane": 2.53, "at 4° from a": 2.62}, "birefringence_at_long_wavelengths": 0.398, "birefringence_at_589_nm": 0.507, "abbe_number": null, "onset_of_direct_absorption_at_1_per_μm_eV": 2.63, "onset_above_band_gap_eV": 0.28, "onset_of_direct_absorption_at_10_per_μm_eV": 2.8, "direct_absorption_at_589_nm_per_μm": 0, "efficiency_of_an_ideal_solar_cell_0.5_μm_thick_by_direct_absorption_percent": 9.4}, "ground_state": {"method": "r²SCAN+rVV10", "program": "dft", "energy_above_hull_meV_per_atom": 0, "magnetic_order": "none"}, "notes_on_the_results": {"notes": ["Every transition is moved up by 1.02 eV, which makes the least direct gap 2.52 eV, as in HSE06. The band gap in HSE06 is 2.35 eV, and without phonons nothing is absorbed between the two.", "The transition across r²SCAN+rVV10's least direct gap, at a point near k = (0.56, 0, −0.22), is forbidden or nearly so: its Kane energy 2|p|²/m is under 0.01 eV. The first transition at that point whose mean Kane energy is 1 eV or more lies 2.25 eV higher.", "The polarisations' onsets lie close together: their spread, from where one reaches 1 per μm to where all do, is 0.03 eV.", "Up to 10 eV, the mean ε₂, smoothed by 0.1 eV, has peaks of 6.5 at 3.2 eV, 6.8 at 5.0 eV and 1.8 at 7.3 eV.", "The mean index rises by 0.3419 from 656 to 486 nm, for an Abbe number of 4.2, which doesn't count, since the crystal absorbs at or near those wavelengths.", "Sunlight (AM1.5G) offers 8.3 mA/cm² above the band gap of 2.35 eV, of which a film 500 nm thick on a mirror, with no reflection at its front, absorbs 5.0 by direct transitions. With only the radiative loss of a perfect absorber with that gap, a film's efficiency would be 9.4%.", "The remaining notes are on the crystal's structure and ground state.", "In our tests on crystals of molecules, so narrow a gap in r²SCAN+rVV10 was typically 25 to 40% narrower than HSE06's."]}, "run_times": {"this_property": ["HSE06 single point with band energies (16 atoms, 40 k-points, bands at 6 k-points): 25 s on 32 vCPUs (AMD EPYC).", "r²SCAN+rVV10 single point with independent-particle optics (16 atoms, 48 k-points, 155 bands, k·p interpolation between the k-points): 86 s on 4 vCPUs (AMD EPYC).", "r²SCAN+rVV10 single point with independent-particle optics (16 atoms, 48 k-points, 1 k-point for the optics, 25 empty bands): 44 s on 4 vCPUs (AMD EPYC).", "Together these used 22 vCPU-minutes."]}}